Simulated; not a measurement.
{"formula": "ZrPt2Zn3", "space_group": "P6/mmm", "property": "optical response and colour of a metal", "method": {"name": "r²SCAN", "program": "dft", "known_error": "In our tests on 21 metals, its reflectance near 633 nm missed the measured one by 4 percentage points in the median, but by 19 to 28 in copper, TiN and AuAl₂, and in an earlier test by 38 in VN."}, "notes": ["The spectrum is that of independent particles, without local fields or spin–orbit coupling. The free electrons' damping isn't calculated, but taken as 0.1 eV. The transitions between bands are smeared by 0.1 eV, and their lifetimes, which would smooth peaks and dips, are left out.", "A reflectance is a flat surface's at normal incidence, and the colour is that of its mirror reflection in daylight. They and ε are means over polarisations. The film is free-standing and has that mean ε, and the sunlight is AM1.5G. The sphere is far smaller than the wavelength, and a value for a range is a mean over photon energy. The dip is the lowest clear local minimum from 390 to 750 nm, and its place is only rough.", "The lowest plasmon is taken as the first energy at which ε₁ rises through zero with an ε₂ under 2, or under 5 if that zero is sharp. The strongest peak of energy loss can lie far higher."], "values": {"unscreened_plasma_energy_of_free_electrons_eV": 4.96, "least_unscreened_plasma_energy_over_polarisations_eV": 3.43, "polarisation_of_plasmon_and_onset": "along c", "lowest_plasmon_eV": 8.0, "interband_onset_eV": null, "reflectance_percent": {"450 nm": 50, "550 nm": 49, "633 nm": 54, "650 nm": 57}, "permittivity_at_633_nm": {"ε1": -3.7, "ε2": 16}, "dip_in_reflectance": {"wavelength_nm": 540, "reflectance_percent": 49}, "interband_ε2": {"0.5 eV": 47, "0.75 eV": 22, "1 eV": 20, "1.25 eV": 22, "1.5 eV": 21, "2 eV": 15, "3 eV": 10, "5 eV": 9.3}, "plasmonic_quality_−ε1/ε2_at_633_nm": 0.23, "colour_CIELAB": {"L*": 76, "a*": 2, "b*": 0, "C*": 2}, "sunlight_absorbed_by_an_opaque_piece_percent": 40, "daylight_through_a_10_nm_film_percent": 28, "width_of_hyperbolic_range_eV": 0.0, "absorption_of_a_small_sphere_in_water_um2_per_um3": {"400 to 700 nm": 18, "700 to 1350 nm": 4.0}, "mean_interband_ε2_from_800_to_2500_nm": 23}, "structure": {"cell": {"a": 5.068, "c": 4.32}, "sites": [["Zr", "1a", 0, 0, 0], ["Pt", "2c", "1/3", "2/3", 0], ["Zn", "3g", 0.5, 0, 0.5]], "relaxed_in": "r²SCAN", "starting_structure": "a calculated one from the Alexandria database"}, "ground_state": {"method": "r²SCAN", "program": "dft", "energy_above_hull_meV_per_atom": 24, "magnetic_order": "none"}, "notes_on_the_results": {"notes": ["The free electrons' plasma energy is 4.96 eV (3.4 across c and 7.1 along c). The plasmon is given for light polarised along c, where the crystal conducts best. That polarisation's ε₁ first rises through zero at 2.01 eV, but with an ε₂ of 10 that is too damped to count as a plasmon. The lowest zero that is sharp, or has little loss, is the plasmon at 8.00 eV. By axis, the lowest plasmons are: none under 8 eV (a zero at 0.67 eV is too damped) across c and 8.00 eV (a zero at 2.01 eV is too damped) along c.", "Up to 8 eV, the mean ε₂ of the transitions between bands has local peaks of 15 at 3.8 eV and 9.5 at 5.1 eV. For light polarised along c, the ε₂ of the transitions between bands is already over 1 at 0.3 eV, the lowest energy that is looked at, so no onset is given. A clear window, in which it stays under 1 just above the plasmon, is looked for only where the plasmon lies under 5 eV.", "At 633 nm, by axis, ε is −4.6 + 20i across c and −1.8 + 9.1i along c. Depending on the polarisation, it reflects 58% across c and 45% along c, a contrast of 13 points.", "Between 0.5 and 5 eV, a small sphere of it in water absorbs with its most prominent peak at 4.52 eV, where its cross-section for each volume is 64 μm² per μm³ and ε is −2.2 + 5.1i for the polarisation that absorbs most. The sphere's plasmon needs ε₁ near −3.5 and a small ε₂.", "From 2.02 eV to 3.14 eV, ε₁ is negative for one polarisation and positive for another, and that is the widest of several such stretches. But to count as hyperbolic it has to be larger in size than ε₂ in both, and no such range is 0.05 eV wide. Within that stretch it comes nearest at 3.04 eV, where ε is 3.6 + 12i across c and −2.2 + 6.8i along c."]}, "run_times": {"this_property": ["r²SCAN single point with independent-particle optics (6 atoms, 810 k-points, 88 bands, k·p interpolation between the k-points): 50 s on 4 vCPUs (AMD EPYC)."]}}